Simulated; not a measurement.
{"material": "amorphous Mg₀.₉Ba₀.₁O₁ on monolayer MoS₂", "family": "amorphous insulators on monolayer channels", "design": {"channel": "MoS2", "host": "Mg", "guest": "Ba", "share": 0.1, "nitrogen": 0}, "what": "one periodic stack of amorphous Mg₀.₉Ba₀.₁O₁ and monolayer MoS₂, with two interfaces", "formula": "Ba7Mg63Mo12H8O74S24", "method": "A stack is periodic, with one perfect trigonal prismatic sheet of 12 formula units between the two faces of a film of the insulator. The film was melted and quenched alone by the learned potential PET-MAD, with every mass set to 25 u, and four hydrogens on each face, which extra anions balance (two H₂O in an oxide). Restraints kept it within 21 Å, the anions apart, and each hydrogen on an anion near its face. That potential, with D3's dispersion, laid the sheet on the film and set the stack's height. Then r²SCAN+rVV10 relaxed its atoms for up to about eight steps at Γ, and r²SCAN at one other k-point lined up the sheet and the film's middle by the potentials at their atoms. The insulator's edges are medians over 6 cells of the glass alone, which PET-MAD quenched and r²SCAN relaxed. They are from PBE0 with 1/ε∞ of exact exchange, in one snapshot of PET-MAD's zero-point and 300 K vibrations. The sheet is cut from the 2H crystal, as r²SCAN+rVV10 relaxes that. Its edges are the free sheet's in HSE06, each moved as spin–orbit coupling moves r²SCAN's. The code is our DFT code, but for the crystal, the spin–orbit shifts and the glass's ε∞, which are VASP's.", "check_against_measurements": {"summary": "This method failed its check, against 20 barriers for holes by photoemission on MoS₂ and WS₂ of one or more layers. A change of insulator was 1.31 eV off (root mean square), where 0.5 was allowed and predicting no change gives 1.28. The values were 1.0 eV off, and the worst, one each of TiO₂ and ZnO, 2.5 eV. Three changes of channel on silica were 0.95 eV off, against 0.57. Six conduction edges by internal photoemission were from 0.4 eV too low to 1.4 eV too high. These figures are from before hydrogen was tethered to the anions in the melt. The channel's gap, which the barrier for electrons subtracts, is unchecked, as are the density, the permittivity and the bonds.", "properties": {}}, "caveats": ["The barriers rest on the dipoles of the film's faces, which the potential and the assumed amount of hydrogen set, and the standard errors leave that out. The potential feels no long-range field, and nothing keeps a film unpolarised. So a stack's barriers are for the film's middle, between faces whose own can differ by 2 eV. An insulator that is grown on a sheet may meet it quite differently, and its screening of the sheet's gap isn't included.", "A stack has a gap if r²SCAN gives it over 0.3 eV at its one k-point. The others are averaged in, and the mean is unsound if they are the majority.", "By our own rule, a cell is partly crystallised if its cations' strongest Bragg peak is over half a perfect crystal's. Glassy ones have 0.15 to 0.4 of it, and some lie between.", "The hybrid's gaps of these glasses can miss those of real films by about 2 eV either way. Silica's is 9.9 eV against a measured 8.9 (Afanas'ev and Stesmans, 2000).", "The quick quench leaves defects in some films, such as molecules of water, or silicon with under four anions."], "this_stack": {"electron_barrier_ev": 3.153, "hole_barrier_ev": 0.276, "r2scan_gap_at_one_k_point_ev": 0.535}, "mean_of_all_stacks": {"electron_barrier_ev": 3.234, "hole_barrier_ev": 0.196, "percent_with_a_gap": 68.75}, "partly_crystallised": false, "strongest_bragg_peak_of_the_cations": 0.161, "closest_pair_across_without_hydrogen": {"atoms": "S–O", "angstrom": 2.83}, "hydrogens_on_no_anion": 0, "oxygens_with_two_or_more_hydrogens": 0, "quench_ps": 15.3, "structure_from_learned_potential": {"lattice_angstrom": [[11.0, 0.0, 0.0], [-5.5, 9.526, 0.0], [0.0, 0.0, 26.354]], "sites_fractional": [["Mo", 0.1468, 0.6686, 0.0544], ["S", 0.8153, 0.3366, 0.9954], ["S", 0.8089, 0.334, 0.1128], ["Mo", 0.3143, 0.002, 0.0531], ["S", 0.981, 0.6689, 0.9951], ["S", 0.9801, 0.6688, 0.1133], ["Mo", 0.1475, 0.1697, 0.055], ["S", 0.8145, 0.8367, 0.9958], ["S", 0.8144, 0.8357, 0.1132], ["Mo", 0.3142, 0.5014, 0.0546], ["S", 0.9802, 0.1711, 0.9971], ["S", 0.9805, 0.1693, 0.1147], ["Mo", 0.4801, 0.8345, 0.0538], ["S", 0.1465, 0.5006, 0.9961], ["S", 0.1483, 0.5032, 0.1138], ["Mo", 0.4793, 0.3351, 0.0537], ["S", 0.1467, 0.0021, 0.996], ["S", 0.1491, 0.0022, 0.1122], ["Mo", 0.6472, 0.6691, 0.0541], ["S", 0.3119, 0.3349, 0.9953], ["S", 0.3149, 0.3354, 0.1138], ["Mo", 0.8145, 0.0028, 0.055], ["S", 0.4799, 0.6675, 0.9951], ["S", 0.481, 0.6698, 0.1131], ["Mo", 0.6451, 0.168, 0.053], ["S", 0.314, 0.835, 0.9951], ["S", 0.3141, 0.8362, 0.1125], ["Mo", 0.8136, 0.5031, 0.054], ["S", 0.4794, 0.1695, 0.9936], ["S", 0.4788, 0.1674, 0.1113], ["Mo", 0.9805, 0.8346, 0.0543], ["S", 0.6472, 0.5033, 0.9948], ["S", 0.6467, 0.5022, 0.1129], ["Mo", 0.9803, 0.3361, 0.0556], ["S", 0.6478, 0.0008, 0.995], ["S", 0.6459, 0.003, 0.1128], ["O", 0.1896, 0.5345, 0.524], ["O", 0.8416, 0.8657, 0.5097], ["Mg", 0.7294, 0.2695, 0.4265], ["O", 0.3892, 0.5136, 0.4338], ["O", 0.6259, 0.6377, 0.596], ["O", 0.7833, 0.2631, 0.7942], ["Ba", 0.9422, 0.1171, 0.6164], ["O", 0.1376, 0.898, 0.3837], ["O", 0.9805, 0.5586, 0.7656], ["Mg", 0.6731, 0.4368, 0.6947], ["O", 0.3316, 0.2601, 0.301], ["Mg", 0.0021, 0.8293, 0.5355], ["O", 0.5339, 0.967, 0.8403], ["Mg", 0.1273, 0.1064, 0.2704], ["O", 0.4296, 0.1257, 0.7395], ["Mg", 0.6614, 0.9038, 0.69], ["Mg", 0.3156, 0.266, 0.6601], ["O", 0.8575, 0.2963, 0.5516], ["Mg", 0.647, 0.1585, 0.3263], ["O", 0.1655, 0.8322, 0.6832], ["O", 0.1039, 0.2361, 0.4943], ["Mg", 0.4983, 0.368, 0.2538], ["Mg", 0.7928, 0.488, 0.3352], ["O", 0.8544, 0.0394, 0.7003], ["O", 0.906, 0.9864, 0.409], ["Mg", 0.5616, 0.115, 0.7907], ["O", 0.9862, 0.6766, 0.4832], ["O", 0.2798, 0.1123, 0.5997], ["O", 0.5542, 0.2815, 0.8299], ["O", 0.8601, 0.669, 0.3715], ["O", 0.9392, 0.974, 0.3038], ["Mg", 0.7246, 0.9903, 0.4061], ["O", 0.958, 0.4514, 0.327], ["O", 0.4434, 0.0425, 0.3302], ["O", 0.168, 0.8065, 0.5673], ["O", 0.2108, 0.3292, 0.6102], ["Mg", 0.0317, 0.6997, 0.4106], ["Mg", 0.1674, 0.7148, 0.6278], ["O", 0.1213, 0.4086, 0.842], ["Mg", 0.8033, 0.1784, 0.7276], ["O", 0.0302, 0.0736, 0.8944], ["Mg", 0.9882, 0.388, 0.7942], ["Mg", 0.1627, 0.2561, 0.8531], ["Mg", 0.0847, 0.9917, 0.837], ["Mg", 0.9771, 0.1398, 0.3536], ["O", 0.5123, 0.7613, 0.5176], ["O", 0.3176, 0.5778, 0.3125], ["Ba", 0.8019, 0.0789, 0.8625], ["Mg", 0.731, 0.3471, 0.2257], ["O", 0.1269, 0.3198, 0.3799], ["O", 0.1534, 0.0166, 0.5038], ["O", 0.6544, 0.3276, 0.4837], ["O", 0.1857, 0.658, 0.3827], ["O", 0.4962, 0.0311, 0.5547], ["O", 0.1497, 0.0884, 0.6991], ["Mg", 0.1285, 0.2396, 0.7388], ["O", 0.9474, 0.8655, 0.6059], ["O", 0.3379, 0.3663, 0.7337], ["Mg", 0.8453, 0.4795, 0.5041], ["Mg", 0.2397, 0.2315, 0.5505], ["O", 0.947, 0.4545, 0.2226], ["Mg", 0.4187, 0.2725, 0.8762], ["O", 0.4685, 0.5194, 0.2273], ["O", 0.2161, 0.7869, 0.2805], ["O", 0.7067, 0.4848, 0.2699], ["Mg", 0.3773, 0.5542, 0.5062], ["Mg", 0.302, 0.9955, 0.5455], ["Mg", 0.471, 0.6695, 0.2659], ["Mg", 0.8132, 0.6689, 0.6167], ["O", 0.856, 0.5874, 0.6738], ["Mg", 0.7757, 0.016, 0.282], ["O", 0.7488, 0.8596, 0.8022], ["O", 0.1205, 0.9487, 0.2325], ["Mg", 0.5057, 0.6737, 0.6374], ["O", 0.672, 0.0826, 0.4575], ["Mg", 0.4066, 0.2611, 0.7767], ["O", 0.5311, 0.2447, 0.2131], ["Mg", 0.4658, 0.8472, 0.5753], ["Mg", 0.9884, 0.7158, 0.7211], ["O", 0.347, 0.3941, 0.8866], ["O", 0.338, 0.6881, 0.6212], ["Mg", 0.3689, 0.6443, 0.3872], ["Mg", 0.2396, 0.3131, 0.4347], ["Mg", 0.5711, 0.445, 0.5794], ["Mg", 0.4972, 0.895, 0.467], ["O", 0.2378, 0.8233, 0.7883], ["Mg", 0.9143, 0.9675, 0.7555], ["Mg", 0.8515, 0.4128, 0.6086], ["Mg", 0.99, 0.0339, 0.4773], ["O", 0.7635, 0.3027, 0.6756], ["O", 0.6382, 0.8376, 0.2571], ["O", 0.6362, 0.8941, 0.6153], ["O", 0.2911, 0.6942, 0.8923], ["O", 0.7796, 0.514, 0.569], ["Mg", 0.9477, 0.4552, 0.6987], ["O", 0.4243, 0.394, 0.5246], ["Mg", 0.4947, 0.5523, 0.7528], ["Mg", 0.1911, 0.4922, 0.5992], ["Mg", 0.0463, 0.4412, 0.3904], ["Mg", 0.775, 0.6998, 0.8012], ["Mg", 0.239, 0.3719, 0.3153], ["Mg", 0.5659, 0.8454, 0.7912], ["Mg", 0.6928, 0.8114, 0.5584], ["O", 0.5458, 0.8141, 0.4053], ["O", 0.0475, 0.5134, 0.634], ["O", 0.0231, 0.1253, 0.7989], ["O", 0.6463, 0.3083, 0.3665], ["Mg", 0.4283, 0.2064, 0.3546], ["O", 0.0619, 0.2447, 0.2795], ["Ba", 0.5108, 0.1042, 0.6546], ["O", 0.1352, 0.8545, 0.8754], ["Mg", 0.2798, 0.8697, 0.3506], ["O", 0.9803, 0.8309, 0.7777], ["Mg", 0.9348, 0.3161, 0.273], ["Mg", 0.7368, 0.4184, 0.8067], ["Mg", 0.9578, 0.8759, 0.3626], ["O", 0.7873, 0.1127, 0.3485], ["O", 0.021, 0.3384, 0.7262], ["Mg", 0.2384, 0.9706, 0.7423], ["Mg", 0.4853, 0.3221, 0.4697], ["O", 0.2687, 0.1507, 0.8294], ["O", 0.5217, 0.3548, 0.6462], ["Mg", 0.3342, 0.864, 0.8539], ["O", 0.6053, 0.0024, 0.7365], ["Mg", 0.2431, 0.0034, 0.4423], ["Ba", 0.2686, 0.6438, 0.7359], ["Mg", 0.018, 0.3529, 0.5037], ["O", 0.4299, 0.6437, 0.8024], ["Mg", 0.1731, 0.7054, 0.5065], ["Mg", 0.1452, 0.601, 0.3064], ["O", 0.3136, 0.8826, 0.4699], ["O", 0.8439, 0.5991, 0.849], ["O", 0.3446, 0.2061, 0.4217], ["Mg", 0.0491, 0.711, 0.8191], ["O", 0.6596, 0.5198, 0.762], ["Mg", 0.6682, 0.1721, 0.522], ["O", 0.541, 0.7082, 0.7073], ["O", 0.7347, 0.1768, 0.2579], ["Ba", 0.8141, 0.7416, 0.2402], ["Mg", 0.3163, 0.5432, 0.8613], ["Ba", 0.6853, 0.6895, 0.442], ["Ba", 0.4533, 0.0041, 0.2281], ["O", 0.9264, 0.4011, 0.4477], ["Mg", 0.128, 0.9621, 0.6407], ["H", 0.1408, 0.9578, 0.1967], ["H", 0.9922, 0.4645, 0.1905], ["H", 0.1664, 0.8283, 0.2632], ["H", 0.4403, 0.5077, 0.1923], ["H", 0.8259, 0.5951, 0.8848], ["H", 0.1044, 0.8392, 0.91], ["H", 0.055, 0.0611, 0.928], ["H", 0.208, 0.6529, 0.9126]]}, "structure_after_r2scan": {"lattice_angstrom": [[11.0, 0.0, 0.0], [-5.5, 9.526, 0.0], [0.0, 0.0, 26.354]], "sites_fractional": [["Mo", 0.072, 0.6231, 0.0521], ["S", 0.7374, 0.2885, 0.9926], ["S", 0.7375, 0.2887, 0.1115], ["Mo", 0.2388, 0.9556, 0.0527], ["S", 0.9041, 0.622, 0.9929], ["S", 0.9041, 0.6211, 0.1117], ["Mo", 0.0719, 0.1238, 0.0527], ["S", 0.7384, 0.7897, 0.9929], ["S", 0.7365, 0.7873, 0.1117], ["Mo", 0.2398, 0.4553, 0.0509], ["S", 0.9038, 0.1223, 0.9936], ["S", 0.9047, 0.1234, 0.1121], ["Mo", 0.4045, 0.7882, 0.052], ["S", 0.0714, 0.4561, 0.9922], ["S", 0.0742, 0.456, 0.1097], ["Mo", 0.404, 0.2888, 0.052], ["S", 0.071, 0.9535, 0.9947], ["S", 0.0702, 0.9554, 0.1114], ["Mo", 0.571, 0.6213, 0.0515], ["S", 0.2388, 0.2894, 0.9919], ["S", 0.239, 0.2902, 0.1116], ["Mo", 0.7378, 0.9556, 0.0528], ["S", 0.4057, 0.6223, 0.9917], ["S", 0.4046, 0.6212, 0.1108], ["Mo", 0.571, 0.1226, 0.0522], ["S", 0.2386, 0.7901, 0.9934], ["S", 0.2387, 0.7887, 0.112], ["Mo", 0.737, 0.4547, 0.0522], ["S", 0.4042, 0.122, 0.9924], ["S", 0.4049, 0.1233, 0.1116], ["Mo", 0.9028, 0.7871, 0.0526], ["S", 0.5703, 0.4543, 0.992], ["S", 0.5705, 0.4545, 0.1113], ["Mo", 0.9043, 0.2891, 0.0521], ["S", 0.5716, 0.9554, 0.9929], ["S", 0.5704, 0.9552, 0.1116], ["O", 0.2072, 0.5388, 0.5235], ["O", 0.8537, 0.8771, 0.5111], ["Mg", 0.7456, 0.2822, 0.4266], ["O", 0.4168, 0.5147, 0.4361], ["O", 0.6444, 0.6542, 0.5956], ["O", 0.8006, 0.2813, 0.7961], ["Ba", 0.9493, 0.1234, 0.6122], ["O", 0.1552, 0.9019, 0.3833], ["O", 0.0056, 0.5805, 0.7657], ["Mg", 0.6875, 0.4498, 0.697], ["O", 0.3528, 0.2659, 0.3004], ["Mg", 0.0119, 0.8345, 0.5327], ["O", 0.5512, 0.9792, 0.842], ["Mg", 0.1532, 0.117, 0.2698], ["O", 0.4505, 0.1448, 0.7417], ["Mg", 0.678, 0.9225, 0.6898], ["Mg", 0.3313, 0.2818, 0.6624], ["O", 0.8746, 0.3036, 0.552], ["Mg", 0.6674, 0.1624, 0.327], ["O", 0.1878, 0.8478, 0.6828], ["O", 0.1214, 0.2419, 0.4952], ["Mg", 0.5123, 0.3744, 0.2507], ["Mg", 0.8116, 0.4932, 0.3329], ["O", 0.8743, 0.0565, 0.699], ["O", 0.9277, 0.9922, 0.4084], ["Mg", 0.5795, 0.129, 0.792], ["O", 0.0106, 0.688, 0.4843], ["O", 0.2956, 0.1267, 0.6027], ["O", 0.568, 0.2939, 0.8355], ["O", 0.8783, 0.6742, 0.3696], ["O", 0.9657, 0.9808, 0.3019], ["Mg", 0.7475, 0.9991, 0.4059], ["O", 0.9799, 0.4592, 0.3249], ["O", 0.4635, 0.049, 0.3318], ["O", 0.2451, 0.8215, 0.5635], ["O", 0.2136, 0.3321, 0.6131], ["Mg", 0.0493, 0.7033, 0.4104], ["Mg", 0.1849, 0.7284, 0.6267], ["O", 0.1345, 0.4277, 0.8474], ["Mg", 0.8237, 0.1966, 0.7285], ["O", 0.0452, 0.0915, 0.8964], ["Mg", 0.0067, 0.4093, 0.7962], ["Mg", 0.1735, 0.2741, 0.856], ["Mg", 0.1024, 0.0126, 0.8372], ["Mg", 0.9983, 0.1444, 0.3523], ["O", 0.516, 0.7703, 0.5175], ["O", 0.3445, 0.5843, 0.3159], ["Ba", 0.8171, 0.0932, 0.8612], ["Mg", 0.7388, 0.3445, 0.2238], ["O", 0.1463, 0.3242, 0.3794], ["O", 0.1691, 0.0153, 0.504], ["O", 0.6731, 0.3441, 0.4826], ["O", 0.202, 0.6508, 0.3872], ["O", 0.5138, 0.0502, 0.5524], ["O", 0.1677, 0.1001, 0.7036], ["Mg", 0.143, 0.2548, 0.7393], ["O", 0.9827, 0.8681, 0.6042], ["O", 0.3529, 0.3815, 0.7352], ["Mg", 0.8651, 0.491, 0.5046], ["Mg", 0.2564, 0.2476, 0.5539], ["O", 0.9465, 0.447, 0.2165], ["Mg", 0.4325, 0.2928, 0.8797], ["O", 0.4742, 0.522, 0.2271], ["O", 0.2441, 0.794, 0.288], ["O", 0.7198, 0.4873, 0.2677], ["Mg", 0.3956, 0.5614, 0.5077], ["Mg", 0.3211, 0.0174, 0.5494], ["Mg", 0.4964, 0.6756, 0.2691], ["Mg", 0.8305, 0.681, 0.617], ["O", 0.8675, 0.6041, 0.6769], ["Mg", 0.796, 0.0204, 0.2803], ["O", 0.7673, 0.8747, 0.8037], ["O", 0.1705, 0.9754, 0.2299], ["Mg", 0.5259, 0.6913, 0.6389], ["O", 0.6922, 0.0943, 0.4557], ["Mg", 0.4244, 0.2785, 0.7786], ["O", 0.5423, 0.2547, 0.205], ["Mg", 0.4548, 0.8519, 0.5748], ["Mg", 0.0086, 0.7339, 0.7208], ["O", 0.3579, 0.4115, 0.8969], ["O", 0.3502, 0.6886, 0.6265], ["Mg", 0.3906, 0.6445, 0.3909], ["Mg", 0.2564, 0.3179, 0.4351], ["Mg", 0.5886, 0.459, 0.5814], ["Mg", 0.519, 0.9063, 0.4651], ["O", 0.2588, 0.8427, 0.7889], ["Mg", 0.9314, 0.9833, 0.7553], ["Mg", 0.8653, 0.4191, 0.6085], ["Mg", 0.008, 0.0417, 0.4775], ["O", 0.7798, 0.3168, 0.6766], ["O", 0.6696, 0.8356, 0.2563], ["O", 0.6417, 0.9062, 0.6151], ["O", 0.3024, 0.7096, 0.8957], ["O", 0.7964, 0.5241, 0.5697], ["Mg", 0.9631, 0.4723, 0.6993], ["O", 0.4396, 0.4027, 0.5283], ["Mg", 0.5107, 0.5672, 0.754], ["Mg", 0.2038, 0.501, 0.6007], ["Mg", 0.0589, 0.4397, 0.3905], ["Mg", 0.7925, 0.7139, 0.8013], ["Mg", 0.2592, 0.378, 0.3151], ["Mg", 0.5831, 0.8569, 0.7914], ["Mg", 0.6929, 0.8225, 0.5562], ["O", 0.5701, 0.8192, 0.4049], ["O", 0.0591, 0.5282, 0.6335], ["O", 0.0354, 0.1424, 0.8], ["O", 0.6672, 0.3164, 0.3648], ["Mg", 0.4496, 0.2147, 0.3554], ["O", 0.0825, 0.2532, 0.2778], ["Ba", 0.5284, 0.12, 0.6544], ["O", 0.1549, 0.8763, 0.8753], ["Mg", 0.3153, 0.8761, 0.3654], ["O", 0.9984, 0.8476, 0.7781], ["Mg", 0.952, 0.3233, 0.2707], ["Mg", 0.748, 0.4306, 0.8107], ["Mg", 0.9803, 0.8829, 0.3619], ["O", 0.8089, 0.1157, 0.3465], ["O", 0.0391, 0.3577, 0.7285], ["Mg", 0.2598, 0.987, 0.7423], ["Mg", 0.502, 0.3395, 0.4708], ["O", 0.2841, 0.1799, 0.8324], ["O", 0.537, 0.3699, 0.6481], ["Mg", 0.3519, 0.8783, 0.8542], ["O", 0.6271, 0.02, 0.7388], ["Mg", 0.2601, 0.0114, 0.4418], ["Ba", 0.2855, 0.6586, 0.734], ["Mg", 0.0352, 0.3605, 0.5039], ["O", 0.4454, 0.6557, 0.8047], ["Mg", 0.2053, 0.7164, 0.5004], ["Mg", 0.1745, 0.6095, 0.3125], ["O", 0.3355, 0.883, 0.4515], ["O", 0.8647, 0.6161, 0.8498], ["O", 0.364, 0.2142, 0.4225], ["Mg", 0.0683, 0.7319, 0.8184], ["O", 0.6699, 0.5279, 0.7654], ["Mg", 0.6853, 0.1848, 0.5208], ["O", 0.5638, 0.7274, 0.7096], ["O", 0.7463, 0.1795, 0.2571], ["Ba", 0.8431, 0.747, 0.2416], ["Mg", 0.333, 0.5614, 0.864], ["Ba", 0.7089, 0.6976, 0.4404], ["Ba", 0.4479, 0.0114, 0.233], ["O", 0.9426, 0.4086, 0.448], ["Mg", 0.1467, 0.981, 0.6446], ["H", 0.1679, 0.9798, 0.1935], ["H", 0.9985, 0.4606, 0.1858], ["H", 0.1887, 0.8321, 0.274], ["H", 0.4494, 0.5195, 0.1921], ["H", 0.8534, 0.6176, 0.886], ["H", 0.1231, 0.861, 0.91], ["H", 0.0762, 0.0795, 0.929], ["H", 0.2047, 0.6527, 0.9044]]}, "definitions": "The barrier for holes is the channel's valence edge less the insulator's, and that for electrons is the insulator's conduction edge less the channel's. By our own rule, the glass's valence edge passes over one filled level for every 20 anions, which in oxides usually puts it 0.2 to 0.7 eV under the highest, and with nitrogen can put it further. Its conduction edge passes over up to as many empty levels that are spread over fewer than ten atoms.", "run_times": ["r²SCAN and HSE06 on the channel in our DFT code, 2 runs (3 to 12 atoms): 8 to 30 s each on 16 vCPUs (AMD EPYC, Intel Xeon).", "melt, quench and vibrations of the glass with PET-MAD, 6 runs (126 atoms): 1,960 to 3,613 s each on 4 vCPUs (AMD EPYC).", "r²SCAN relaxation of the glass in our DFT code, 6 runs (126 atoms): 153 to 312 s each on 16 vCPUs (AMD EPYC, Intel Xeon).", "levels of the glass in our DFT code, once with HSE06 and twice with dielectric-dependent PBE0, 6 runs (126 atoms): 444 to 692 s each on 16 vCPUs (AMD EPYC).", "melt and quench of the film with PET-MAD, 16 runs (152 atoms): 1,281 to 3,345 s each on 4 vCPUs (AMD EPYC, Intel Xeon).", "relaxation of the sheet on the film with PET-MAD and D3, 16 runs (188 atoms): 494 to 800 s each on 4 vCPUs (AMD EPYC).", "r²SCAN+rVV10 relaxation of the stack in our DFT code, 16 runs (188 atoms): 93 to 398 s each on 16 vCPUs (AMD EPYC, Intel Xeon)."]}